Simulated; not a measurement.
{"formula": "Hg2GeO4", "space_group": "Fddd", "property": "point defect", "of": {"defect": "interstitial Hg"}, "method": {"name": "HSE06 supercell at one k-point, with the atoms held where r²SCAN+rVV10 left them after a search in PBEsol, and corrected for its size", "program": "VASP 6.6.1, with our DFT code for the band gap and the permittivities, and pydefect 0.10.1 for the correction"}, "notes": ["Charges from +2 to 0 were calculated, in a supercell of 56 atoms whose images lie 10.2 Å apart. There, at one mean-value k-point, away from Γ, VASP relaxed seven defect structures with PBEsol, and then, with r²SCAN+rVV10, the best at each charge that the defect held. A relaxation stops, often at its first step in the second functional, once it is predicted to gain under 4 meV more in the first or 8 meV in the second, and that gain is counted. One that runs out of steps may have up to 50 meV left. The size correction (after Kumagai and Oba) uses a static permittivity of 8.8 to 14.6 by axis.", "VASP then ran HSE06 on three of the defect's structures and on the perfect cell, with the atoms held. Those are the states that were stable in r²SCAN or might become so, and the hybrid hasn't tested any other charge. The valence-band top is the perfect cell's highest level, moved by r²SCAN's step from its k-point to the true top, and the gap of 2.3 eV is HSE06's by our DFT code. These values leave out spin–orbit coupling, which hardly changes the ground state's gap.", "Only its likeliest places were calculated, so a lower one may have been missed. Only the nearest neighbours are listed, so longer bonds may be left out.", "The remaining notes are on the crystal's structure and ground state.", "The gap in r²SCAN+rVV10 is typically 20 to 30% too narrow, by our tests."], "caution": "Some of these results are doubtful; see the notes after them.", "values": {"host_band_gap_eV": 2.29, "stable_charges": [2, 0], "further_charges_may_be_stable": true, "transition_levels": [{"charges": "+2/0", "above_valence_band_eV": 2.03, "below_conduction_band_eV": 0.26}]}, "structure": {"origin_choice": 2, "cell": {"a": 6.639, "b": 10.483, "c": 11.529}, "sites": [["Hg", "16f", 0.125, 0.4512, 0.125], ["Ge", "8a", 0.125, 0.125, 0.125], ["O", "32h", 0.0187, 0.268, 0.4584]], "relaxed_in": "r²SCAN+rVV10", "starting_structure": "a measured one from the Crystallography Open Database"}, "ground_state": {"method": "r²SCAN+rVV10", "program": "our DFT code", "energy_above_hull_meV_per_atom": 18, "magnetic_order": "none"}, "notes_on_the_results": {"notes": ["As the Fermi level rises through the gap, the defect's charge goes from +2 to 0. (+2/0) lies 2.03 eV above the valence-band top and 0.26 eV below the conduction-band bottom. It takes more than one electron at once, but there the charge +1 lies 0.00 eV higher, so near that a negative U isn't shown. No negative state was found to be stable in the gap.", "Counting from the valence-band top, the study from r²SCAN+rVV10's energies, in the same gap, has (+2/0) at 1.92 eV.", "At a charge of +2, it has 2 O at 2.04 Å, and 2 Hg atoms have moved 0.7 to 0.9 Å away from it. At a charge of 0, it has 6 O at 2.49 to 3.01 Å, 4 Hg at 2.62 to 3.03 Å and 1 Ge at 2.89 Å, and 2 Hg atoms have moved 0.7 Å away from it.", "No run was made at a negative charge, since the search stops where PBEsol shows no level of the defect's own for more electrons, so such a state isn't ruled out.", "The remaining notes are on the crystal's structure and ground state.", "Learned potentials relaxed some other structures of this formula and put them higher, and DFT didn't calculate them, so one may still be lower."], "on_the_method": {"known_error": "This sort of defect wasn't checked systematically, but donors' levels deeper than 0.1 eV were 0.3 eV from measured ones on average, and anion vacancies' 0.5 eV."}}, "run_times": {"this_property": ["Our DFT code, r²SCAN single point, 2 runs (14 atoms): 8 s (45 k-points) and 15 s (6×6×6 k-mesh) on 4 vCPUs (AMD EPYC).", "Our DFT code, r²SCAN single point with band energies, 3 runs (14 atoms): from 8 s (45 k-points, bands at 12 k-points) to 14 s (45 k-points, bands at 58 k-points) on 4 vCPUs (AMD EPYC), summing to 33 s.", "Our DFT code, HSE06 single point with band energies (14 atoms, 105 k-points, bands at 3 k-points): 2.0 min on 16 vCPUs (AMD EPYC).", "Our DFT code, r²SCAN DFPT Γ-point phonons, permittivity and Born charges with their ground state (14 atoms, 5×5×5 k-mesh, further k-points of its own for the field's response): 86 s on 16 vCPUs (AMD EPYC).", "pydefect, finite-size charge corrections, 9 runs: 1 to 3 s each on 4 vCPUs, summing to 17 s.", "Its runs, timed or not, include those on the perfect crystal, and the semilocal search for the defect's structures."]}}